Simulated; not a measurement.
{"formula": "Sr2CoHfO6", "space_group": "P4/mmm", "property": "relaxed structure and formation energy", "method": {"name": "r²SCAN+U (U = 2.3 eV on Co)", "program": "dft", "known_error": "On oxides and halides with a U in our tests, it missed measured formation enthalpies by 0.03 eV per atom and volumes by 1% on average. Its competing phases and elements may have used any of our builds. Put on one zero, their energies agreed within 0.13 meV per atom in nine of ten, but about one magnetic run in fifty ended in another state."}, "notes": ["A learned potential took the relaxation's first steps, and DFT finished it. No distortion of lower symmetry was looked for, except any that an order of spins or orbitals brings, so the crystal may be unstable against one.", "The values with spin–orbit coupling rest on a further run, with no atom moved and the spins started along c. All the others leave it out.", "The hull is built from a list of measured and predicted phases of these elements, in the same method. Most of those were relaxed by a learned potential and then loosely by DFT, which in a few left the potential's cell as it was.", "The energies of the metals with a U, and of O₂, F₂ and Cl₂, each have a shift that is fitted to measured formation enthalpies.", "The states at the Fermi level are averaged over about 0.1 eV.", "A label such as O1 counts that element's sites, in the structure's order.", "The formation energy is relative to fcc Sr (ferromagnetic in r²SCAN, unlike the real metal; the moments lower that metal by about 8 meV per Sr atom), Co's fitted energy, hcp Hf and O₂'s fitted energy.", "r²SCAN+U can choose the wrong magnetic order, or give one to a crystal that really has none."], "caution": "Some of these results are doubtful; see the notes after them.", "values": {"formation_energy_eV_per_atom": -2.771, "energy_above_hull_meV_per_atom": 73, "band_gap_eV": 0.0, "states_at_fermi_level_per_eV_per_atom": 0.08, "unenhanced_sommerfeld_coefficient_mJ_per_K2_per_mol_of_atoms": 0.18, "density_g_per_cm3": 6.64, "volume_Å3_per_atom": 12.71, "magnetic_order": "ferromagnetic", "kind_of_order_is_decided_in_this_method": true, "net_moment_μB_per_formula_unit": 3.0, "formation_energy_with_spin_orbit_eV_per_atom": -2.77, "band_gap_with_spin_orbit_eV": 0.0, "states_at_fermi_level_with_spin_orbit_per_eV_per_atom": 0.08, "dimensions_of_bonding": 3, "is_polar": false, "nearest_neighbours_Å": {"Co–O": 1.8, "Hf–O": 2.03, "Sr–O": 2.68}, "neighbours": {"Sr": "12 O (4 at 2.68, 4 at 2.87 and 4 at 2.93 Å) [SrO₁₂ cuboctahedron]", "Co": "6 O (2 at 1.80 and 4 at 2.03 Å, the nearest two 180° apart) [CoO₆ octahedron, uneven bonds]", "Hf": "6 O (4 at 2.03 and 2 at 2.07 Å) [HfO₆ octahedron]", "O1": "2 Hf at 2.03 Å (180° apart) and 4 Sr at 2.93 Å", "O2": "2 Co at 2.03 Å (180° apart) and 4 Sr at 2.68 Å", "O3": "1 Co at 1.80 Å, 1 Hf at 2.07 Å (Co–O–Hf 180°) and 4 Sr at 2.87 Å"}, "shortest_distances_of_other_pairs_Å": {"Sr–Co": 3.36, "Sr–Sr": 3.5, "Sr–Hf": 3.56, "Co–Hf": 3.87}, "lowest_mixture_of_other_formulas": [{"formula": "SrHfO3", "space_group": "Pnma", "share_of_atoms": 0.5, "formation_energy_eV_per_atom": -3.741, "structure_is_from": "the Materials Project"}, {"formula": "Sr6Co5O15", "space_group": "R3", "share_of_atoms": 0.236, "formation_energy_eV_per_atom": -2.112, "structure_is_from": "the Materials Project"}, {"formula": "SrCo3O6", "space_group": "C2", "share_of_atoms": 0.182, "formation_energy_eV_per_atom": -1.619, "structure_is_by_analogy": true}, {"formula": "SrO2", "space_group": "C2/c", "share_of_atoms": 0.082, "formation_energy_eV_per_atom": -2.196, "structure_is_from": "OQMD"}], "energy_above_that_mixture_meV_per_atom": 73}, "structure": {"cell": {"a": 4.053, "c": 7.739}, "sites": [["Sr", "2g", 0, 0, 0.2263], ["Co", "1c", 0.5, 0.5, 0], ["Hf", "1d", 0.5, 0.5, 0.5], ["O", "2e", 0, 0.5, 0.5], ["O", "2f", 0, 0.5, 0], ["O", "2h", 0.5, 0.5, 0.2326]], "relaxed_in": "r²SCAN+U (U = 2.3 eV on Co)", "before_relaxation": {"source": "a calculated one from the Alexandria database", "space_group": "P4/mmm", "cell": {"a": 4.082, "c": 7.794}, "sites": [["Sr", "2g", 0, 0, 0.2258], ["Co", "1c", 0.5, 0.5, 0], ["Hf", "1d", 0.5, 0.5, 0.5], ["O", "2e", 0, 0.5, 0.5], ["O", "2f", 0, 0.5, 0], ["O", "2h", 0.5, 0.5, 0.2333]]}}, "notes_on_the_results": {"notes": ["Through its 12 O, Sr shares faces with 6 Sr, 4 Co and 4 Hf, and corners with 12 Sr. Through its 6 O, Co shares faces with 8 Sr, and corners with 4 Co (Co–O–Co 180°) and 2 Hf. Through its 6 O, Hf shares faces with 8 Sr, and corners with 2 Co and 4 Hf (Hf–O–Hf 180°).", "Another structure of this formula, one from the Materials Project in space group Fm-3m, lies 32 meV per atom below the crystal. That structure has a formation energy of −2.802 eV per atom and 12.0 Å³ per atom, and is listed with 10 atoms in its primitive cell. On its own mesh of k-points, that structure's gap is 1.0 eV in r²SCAN+U (a full calculation may find another magnetic order, and a gap that differs by about 1 eV).", "The SrO₂ in the mixture lies 9 meV per atom below a measured form, which is in space group I4/mmm (COD 1010114).", "The Co ions lie on a symmetry axis and, by a rough count from the net moment, may have their d level partly filled, and no run started from a Jahn–Teller distortion that alternates from ion to ion. So r²SCAN+U could have missed a gap that needs such a distortion, or an order of the orbitals or charges.", "Occupations of the d shells' natural orbitals, out of 1 for each spin, with U = 2.3 eV on Co: Co, majority 1.00 × 3, 0.92, 0.85 and minority 1.00, 0.43, 0.24 × 3.", "The electrons with a U may settle in several states, and this is the lowest that a search found in this cell.", "Its electrons could fill whole bands, but these overlap the next by at least 1.85 eV.", "The crystal comes out as a metal with its U, which suits insulators: a U favours moments, and an order of charges or orbitals that would open a gap can be missed."]}, "run_times": {"relaxation_and_ground_state": ["The learned potential PET-OMat, first guess at the structure, which DFT may not use (10 atoms): 7 s on 4 vCPUs (AMD EPYC).", "r²SCAN+U single point, 12 runs: from 8 s (10 atoms, 192 k-points, light settings) to 30 s (10 atoms, 720 k-points, spin-polarised) on 4 vCPUs (AMD EPYC), summing to 3.2 min.", "r²SCAN+U single point, 6 runs (spin-polarised): from 13 s (20 atoms, 96 k-points, light settings) to 56 s (40 atoms, 196 k-points) on 16 vCPUs (AMD EPYC), summing to 2.4 min.", "r²SCAN+U search for the lowest filling of the orbitals, 2 runs (10 atoms, 18 k-points, spin-polarised, light settings): 7 to 72 s each on 4 vCPUs (AMD EPYC).", "r²SCAN+U relaxation, 3 runs (spin-polarised, 5 steps): from 13 s (10 atoms, 294 k-points) to 38 s (20 atoms, 392 k-points) on 16 vCPUs (AMD EPYC), summing to 75 s.", "r²SCAN+U single point with band energies, 2 runs (10 atoms, 784 k-points, spin-polarised): 14 s (bands at 31 k-points) and 20 s (bands at 160 k-points) on 16 vCPUs (AMD EPYC).", "r²SCAN+U single point with density of states (10 atoms, 144 k-points, 1,152-point k-mesh for the density of states, spin-polarised): 12 s on 16 vCPUs (AMD EPYC).", "r²SCAN+U+SOC single point with density of states (10 atoms, 144 k-points, 1,152-point k-mesh for the density of states): 27 s on 16 vCPUs (AMD EPYC).", "Together these used 96 vCPU-minutes."]}}